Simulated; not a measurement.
{"series": "Ions by the loss of Cl from AlMe₃₋ₙClₙ, in the gas", "what_changes": "the number of Me ligands that Cl replaces, n", "about": "These values are gathered from the members' own records, and the series may have further members that aren't given here. A pair of members is compared in the methods that have both. The methods disagree on it if two put it in opposite orders, each by more than any stated margin, and it's otherwise too close to tell if one is within that margin. Signs are counted likewise. A percentage is null where the mean size is within the margin. Agreement between methods doesn't show that they're right.", "quantities": [{"quantity": "the threshold at 0 K of dissociative attachment, with the electron on what is lost, in eV", "methods_and_checks": ["A threshold is the least energy that an electron has to bring for the parts at rest, with no barrier or resonance calculated, and a negative one means that the step gives out energy. Single points in PySCF, in a triple-zeta basis with diffuse functions (quadruple zeta for CCSD(T)), on ωB97X-D3(BJ) structures, with a shared spin–orbit shift and, unless the value is vertical, zero-point energy. A member may never have been made. Each ion has the lowest form that any start reached. Other isomers weren't searched for, and may lie lower. Thresholds of attachment aren't checked against measurements."], "members": [{"member": "e⁻ + AlMe2Cl → AlMe2 + Cl⁻", "ωB97M-V": 1.78, "PBE0-D3(BJ)": 1.63, "r²SCAN-D4": 1.63, "B2GP-PLYP-D3(BJ)": 1.72, "CCSD(T)": 1.76}, {"member": "e⁻ + AlMeCl2 → AlMeCl + Cl⁻", "ωB97M-V": 1.59, "PBE0-D3(BJ)": 1.45, "r²SCAN-D4": 1.46, "B2GP-PLYP-D3(BJ)": 1.54, "CCSD(T)": 1.59}, {"member": "e⁻ + AlCl3 → AlCl2 + Cl⁻", "ωB97M-V": 1.42, "PBE0-D3(BJ)": 1.29, "r²SCAN-D4": 1.29, "B2GP-PLYP-D3(BJ)": 1.37, "CCSD(T)": 1.44}], "agreement": {"margin": 0.05, "all methods": {"on_each_member's_sign": {"agree": 3, "disagree": 0}, "on_each_pair's_order": {"agree": 3, "disagree": 0}}, "PBE0-D3(BJ) against ωB97M-V": {"on_each_member's_sign": {"agree": 3, "disagree": 0}, "on_each_pair's_order": {"agree": 3, "disagree": 0}, "mean_difference": -0.14, "mean_absolute_difference_as_percent_of_the_mean_size": 8.8, "mean_absolute_difference_in_changes_between_members_as_percent_of_their_mean_size": 5.6}, "r²SCAN-D4 against ωB97M-V": {"on_each_member's_sign": {"agree": 3, "disagree": 0}, "on_each_pair's_order": {"agree": 3, "disagree": 0}, "mean_difference": -0.137, "mean_absolute_difference_as_percent_of_the_mean_size": 8.6, "mean_absolute_difference_in_changes_between_members_as_percent_of_their_mean_size": 5.6}, "B2GP-PLYP-D3(BJ) against ωB97M-V": {"on_each_member's_sign": {"agree": 3, "disagree": 0}, "on_each_pair's_order": {"agree": 3, "disagree": 0}, "mean_difference": -0.0533, "mean_absolute_difference_as_percent_of_the_mean_size": 3.3, "mean_absolute_difference_in_changes_between_members_as_percent_of_their_mean_size": 2.8}, "CCSD(T) against ωB97M-V": {"on_each_member's_sign": {"agree": 3, "disagree": 0}, "on_each_pair's_order": {"agree": 3, "disagree": 0}, "mean_difference": 0.0, "mean_absolute_difference_as_percent_of_the_mean_size": 0.8, "mean_absolute_difference_in_changes_between_members_as_percent_of_their_mean_size": 11.1}}}, {"quantity": "the threshold at 0 K of dissociative ionisation, in eV", "methods_and_checks": ["A threshold is the least energy that an electron has to bring for the parts at rest, with no barrier or resonance calculated, and a negative one means that the step gives out energy. Single points in PySCF, in a triple-zeta basis with diffuse functions (quadruple zeta for CCSD(T)), on ωB97X-D3(BJ) structures, with a shared spin–orbit shift and, unless the value is vertical, zero-point energy. A member may never have been made. Each ion has the lowest form that any start reached. Other isomers weren't searched for, and may lie lower. The check that follows covers only the members that are marked as within it. On 16 measured thresholds of dissociative ionisation (of halomethanes, three hydrides and three carbonyls), ωB97M-V is off by a mean of 0.25 eV (2.1%), which passes the limit of 3% that was set beforehand, as do its trends."], "members": [{"member": "e⁻ + AlMe2Cl → AlMe2⁺ + Cl + 2 e⁻", "ωB97M-V": 11.36, "PBE0-D3(BJ)": 11.35, "r²SCAN-D4": 11.46, "B2GP-PLYP-D3(BJ)": 11.33, "CCSD(T)": 11.45}, {"member": "e⁻ + AlMeCl2 → AlMeCl⁺ + Cl + 2 e⁻", "ωB97M-V": 12.0, "PBE0-D3(BJ)": 12.0, "r²SCAN-D4": 12.09, "B2GP-PLYP-D3(BJ)": 11.96, "CCSD(T)": 12.06}, {"member": "e⁻ + AlCl3 → AlCl2⁺ + Cl + 2 e⁻", "ωB97M-V": 12.74, "PBE0-D3(BJ)": 12.75, "r²SCAN-D4": 12.82, "B2GP-PLYP-D3(BJ)": 12.69, "CCSD(T)": 12.79}], "agreement": {"margin": 0.05, "all methods": {"on_each_member's_sign": {"agree": 3, "disagree": 0}, "on_each_pair's_order": {"agree": 3, "disagree": 0}}, "PBE0-D3(BJ) against ωB97M-V": {"on_each_member's_sign": {"agree": 3, "disagree": 0}, "on_each_pair's_order": {"agree": 3, "disagree": 0}, "mean_difference": 0.0, "mean_absolute_difference_as_percent_of_the_mean_size": 0.1, "mean_absolute_difference_in_changes_between_members_as_percent_of_their_mean_size": 1.4}, "r²SCAN-D4 against ωB97M-V": {"on_each_member's_sign": {"agree": 3, "disagree": 0}, "on_each_pair's_order": {"agree": 3, "disagree": 0}, "mean_difference": 0.09, "mean_absolute_difference_as_percent_of_the_mean_size": 0.7, "mean_absolute_difference_in_changes_between_members_as_percent_of_their_mean_size": 1.4}, "B2GP-PLYP-D3(BJ) against ωB97M-V": {"on_each_member's_sign": {"agree": 3, "disagree": 0}, "on_each_pair's_order": {"agree": 3, "disagree": 0}, "mean_difference": -0.04, "mean_absolute_difference_as_percent_of_the_mean_size": 0.3, "mean_absolute_difference_in_changes_between_members_as_percent_of_their_mean_size": 1.4}, "CCSD(T) against ωB97M-V": {"on_each_member's_sign": {"agree": 3, "disagree": 0}, "on_each_pair's_order": {"agree": 3, "disagree": 0}, "mean_difference": 0.0667, "mean_absolute_difference_as_percent_of_the_mean_size": 0.6, "mean_absolute_difference_in_changes_between_members_as_percent_of_their_mean_size": 2.9}}}, {"quantity": "the threshold at 0 K of dissociative attachment, with the electron on what remains, in eV", "methods_and_checks": ["A threshold is the least energy that an electron has to bring for the parts at rest, with no barrier or resonance calculated, and a negative one means that the step gives out energy. Single points in PySCF, in a triple-zeta basis with diffuse functions (quadruple zeta for CCSD(T)), on ωB97X-D3(BJ) structures, with a shared spin–orbit shift and, unless the value is vertical, zero-point energy. A member may never have been made. Each ion has the lowest form that any start reached. Other isomers weren't searched for, and may lie lower. Thresholds of attachment aren't checked against measurements."], "members": [{"member": "e⁻ + AlMe2Cl → AlMe2⁻ + Cl", "ωB97M-V": 4.44, "PBE0-D3(BJ)": 4.38, "r²SCAN-D4": 4.48, "B2GP-PLYP-D3(BJ)": 4.42, "CCSD(T)": 4.29}, {"member": "e⁻ + AlMeCl2 → AlMeCl⁻ + Cl", "ωB97M-V": 3.59, "PBE0-D3(BJ)": 3.56, "r²SCAN-D4": 3.71, "B2GP-PLYP-D3(BJ)": 3.61, "CCSD(T)": 3.53}, {"member": "e⁻ + AlCl3 → AlCl2⁻ + Cl", "ωB97M-V": 2.58, "PBE0-D3(BJ)": 2.58, "r²SCAN-D4": 2.77, "B2GP-PLYP-D3(BJ)": 2.63, "CCSD(T)": 2.62}], "agreement": {"margin": 0.05, "all methods": {"on_each_member's_sign": {"agree": 3, "disagree": 0}, "on_each_pair's_order": {"agree": 3, "disagree": 0}}, "PBE0-D3(BJ) against ωB97M-V": {"on_each_member's_sign": {"agree": 3, "disagree": 0}, "on_each_pair's_order": {"agree": 3, "disagree": 0}, "mean_difference": -0.03, "mean_absolute_difference_as_percent_of_the_mean_size": 0.8, "mean_absolute_difference_in_changes_between_members_as_percent_of_their_mean_size": 3.2}, "r²SCAN-D4 against ωB97M-V": {"on_each_member's_sign": {"agree": 3, "disagree": 0}, "on_each_pair's_order": {"agree": 3, "disagree": 0}, "mean_difference": 0.117, "mean_absolute_difference_as_percent_of_the_mean_size": 3.3, "mean_absolute_difference_in_changes_between_members_as_percent_of_their_mean_size": 8.1}, "B2GP-PLYP-D3(BJ) against ωB97M-V": {"on_each_member's_sign": {"agree": 3, "disagree": 0}, "on_each_pair's_order": {"agree": 3, "disagree": 0}, "mean_difference": 0.0167, "mean_absolute_difference_as_percent_of_the_mean_size": 0.8, "mean_absolute_difference_in_changes_between_members_as_percent_of_their_mean_size": 3.8}, "CCSD(T) against ωB97M-V": {"on_each_member's_sign": {"agree": 3, "disagree": 0}, "on_each_pair's_order": {"agree": 3, "disagree": 0}, "mean_difference": -0.0567, "mean_absolute_difference_as_percent_of_the_mean_size": 2.4, "mean_absolute_difference_in_changes_between_members_as_percent_of_their_mean_size": 10.2}}}]}